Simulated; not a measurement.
{"formula": "CsNH2SO3", "space_group": "Pnma", "property": "orbital make-up of the electronic states", "method": {"name": "r²SCAN, with Löwdin's projections of the states", "program": "our DFT code", "known_error": "In our tests on 61 crystals, our DFT code and VASP agreed within 0.05 eV on a centre and 1 point on a share nine times in ten, but another choice of orbitals often changes a share by 10 to 60% of itself, and typically moves a centre by 0.1 eV, or by 0.3 for an early metal's d and 0.7 for a metal's p."}, "notes": ["Our DFT code projects the states on free atoms' orbitals, made orthogonal by Löwdin's method, and our own script averages over energy, so counts and shares are approximate.", "A shell's centre is the mean energy of the middle 80% of its filled states, over all its element's atoms, and its marks are the means around their 10% and 90% points. Its count includes its share of the bonds, so a formally empty shell has one too.", "What a shell has below the lowest energy that is counted, as in the 2s bands of N, O and F, is left out, so its count can be short.", "Energies are from the valence-band top, and states are counted down to −12 eV, or −17 for Cs 5p. A shell may have gaps between its marks, so its centre is a mean and needn't be a level. Weight in a distant band can pull a mark far out, and the centre too.", "The shares of the highest filled and the lowest empty state are means over any states that are degenerate with them. Those within 0.3 eV can differ, since a flatter band nearby can outweigh that state.", "The empty d shell of Cs isn't projected on, so the other atoms' shares take in part of that weight.", "These states are calculated without spin–orbit coupling, which would split Cs 5p.", "The remaining notes are on the crystal's structure and ground state.", "A real form can lie above another if it is made at high pressure or temperature. DFT can also misrank two forms, as r²SCAN puts rutile above anatase, and hcp Co above bcc.", "The gap in r²SCAN is typically 20 to 30% too narrow, by our tests."], "caution": "Some of these results are doubtful; see the notes after them.", "structure": {"cell": {"a": 8.625, "b": 6.577, "c": 8.49}, "sites": [["Cs", "4c", 0.1231, 0.25, 0.0803], ["N", "4c", 0.5029, 0.25, 1.0007], ["H", "8d", 0.0073, 0.1249, 0.4286], ["S", "4c", 0.1441, 0.25, 0.6334], ["O", "4c", 0.2943, 0.25, 0.5538], ["O", "8d", 0.1169, 0.0636, 0.7233]], "relaxed_in": "r²SCAN", "starting_structure": "a calculated one from the Materials Project"}, "values": {"filled_shells": {"Cs 5p": {"electrons_per_atom": 6.0, "centre_eV": -5.83, "lower_mark_eV": -6.4, "upper_mark_eV": -5.0}, "N 2p": {"electrons_per_atom": 4.3, "centre_eV": -4.08, "lower_mark_eV": -8.5, "upper_mark_eV": -0.1}, "H 1s": {"electrons_per_atom": 0.5, "centre_eV": -6.85, "lower_mark_eV": -9.3, "upper_mark_eV": -3.5}, "S 3p": {"electrons_per_atom": 1.3, "centre_eV": -5.97, "lower_mark_eV": -8.3, "upper_mark_eV": -3.7}, "O 2p": {"electrons_per_atom": 4.9, "centre_eV": -2.37, "lower_mark_eV": -6.1, "upper_mark_eV": -0.1}}, "shares_within_0.3_eV_of_the_valence_band_top_percent": {"O 2p": 74, "N 2p": 23, "the rest": 3}, "shares_within_0.3_eV_of_the_conduction_band_bottom_percent": {"H 1s": 11, "O 2p": 2, "N 2p": 1, "S 3p": 1, "the rest": 86}, "shares_of_the_highest_filled_state_percent": {"O 2p": 71, "N 2p": 26, "the rest": 3}, "shares_of_the_lowest_empty_state_percent": {"H 1s": 10, "O 2p": 1, "N 2p": 1, "S 3p": 1, "the rest": 88}}, "ground_state": {"method": "r²SCAN", "program": "our DFT code", "energy_above_hull_meV_per_atom": 86, "magnetic_order": "none"}, "notes_on_the_results": {"notes": ["The highest energy at which Cs 5p holds most of the states is −5.49 eV, and the next band begins 0.05 eV above that.", "The rest of the states lies in shells that aren't named, such as most elements' outer s, or in no orbital, as between the atoms. At the conduction-band bottom it is so large that the named shells are a poor description. Most metals' empty p shells aren't projected on, so their neighbours' counts and shares take in part of that weight.", "The remaining notes are on the crystal's structure and ground state.", "Another structure of this formula, a measured one (COD 8101552) in space group P2_1/c, lies 26 meV per atom below the crystal."]}, "run_times": {"this_property": ["Our DFT code, r²SCAN single point with density of states (32 atoms, 36 k-points, 441-point k-mesh for the density of states): 35 s on 16 vCPUs (AMD EPYC)."]}}